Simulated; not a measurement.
{"formula": "Mg5RhPt4", "space_group": "P4/mmm", "property": "Bader charges", "method": {"name": "r²SCAN, with Bader's analysis of the density", "program": "our DFT code", "known_error": "In our tests on over 100 crystals, our DFT code's and VASP's mean charges of an element differed by 0.01 e in the median, and by about 0.3 e at most, in perchlorates, where our DFT code's match a calculation with all the electrons."}, "notes": ["A Bader charge is not an oxidation state: in a salt it's usually smaller, and in an alloy it also counts how the atoms share the space.", "Our own script averages the atoms' charges, and gives any maximum of the density on a bond between two like atoms of a non-metal or metalloid to those atoms.", "Electrons between the atoms, as in an electride, count as an atom's unless the density has a maximum there.", "The values leave out spin–orbit coupling."], "structure": {"cell": {"a": 3.156, "c": 15.314}, "sites": [["Mg", "1a", 0, 0, 0], ["Mg", "2g", 0, 0, 0.2016], ["Mg", "2g", 0, 0, 0.4039], ["Rh", "1d", 0.5, 0.5, 0.5], ["Pt", "2h", 0.5, 0.5, 0.1005], ["Pt", "2h", 0.5, 0.5, 0.3017]], "relaxed_in": "r²SCAN", "starting_structure": "a calculated one from the Alexandria database"}, "values": {"mean_charges_e": {"Mg": 1.62, "Rh": -1.56, "Pt": -1.63}, "mean_basin_volumes_Å3": {"Mg": 5.0, "Rh": 24.2, "Pt": 25.8}}, "ground_state": {"method": "r²SCAN", "program": "our DFT code", "energy_above_hull_meV_per_atom": 25, "magnetic_order": "none"}, "run_times": {"this_property": ["Our DFT code, r²SCAN single point with Bader charges (10 atoms, 576 k-points): 23 s on 4 vCPUs (AMD EPYC)."]}}